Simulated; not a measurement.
{"formula": "Sr2YBiO6", "space_group": "P2_1/c", "property": "orbital make-up of the electronic states", "method": {"name": "r²SCAN, with Löwdin's projections of the states", "program": "our DFT code", "known_error": "In our tests on 61 crystals, our DFT code and VASP agreed within 0.05 eV on a centre and 1 point on a share nine times in ten, but another choice of orbitals often changes a share by 10 to 60% of itself, and typically moves a centre by 0.1 eV, or by 0.3 for an early metal's d and 0.7 for a metal's p."}, "notes": ["Our DFT code projects the states on free atoms' orbitals, made orthogonal by Löwdin's method, and our own script averages over energy, so counts and shares are approximate.", "A shell's centre is the mean energy of the middle 80% of its filled states, over all its element's atoms, and its marks are the means around their 10% and 90% points. Its count includes its share of the bonds, so a formally empty shell has one too.", "What a shell has below the lowest energy that is counted, as in the 2s bands of N, O and F, is left out, so its count can be short.", "Energies are from the valence-band top, and states are counted down to −12 eV, or −17 for Bi 6s. A shell may have gaps between its marks, so its centre is a mean and needn't be a level. Weight in a distant band can pull a mark far out, and the centre too.", "The shares of the highest filled and the lowest empty state are means over any states that are degenerate with them. Those within 0.3 eV can differ, since a flatter band nearby can outweigh that state.", "The rest of the states lies in shells that aren't named, such as most elements' outer s, or in no orbital, as between the atoms. Most metals' empty p shells aren't projected on, so their neighbours' counts and shares take in part of that weight.", "The empty d shell of Sr is projected on for the shares, and not for the counts.", "The d shells of Sr and Y are wide enough to take in part of the neighbours' states, so their weight in the filled states can be too high.", "These states are calculated without spin–orbit coupling, which would split Bi 6p.", "The remaining notes are on the crystal's structure and ground state.", "The gap in r²SCAN is typically 20 to 30% too narrow, by our tests."], "caution": "The crystal's structure or ground state is in some doubt; see the notes after the results.", "structure": {"cell": {"a": 5.891, "b": 6.006, "c": 10.24, "beta": 124.98}, "sites": [["Sr", "4e", 0.2609, 0.0429, 0.75], ["Y", "2a", 0, 0, 0], ["Bi", "2d", 0.5, 0, 0.5], ["O", "4e", 0.1676, 0.0312, 0.2585], ["O", "4e", 0.2616, 0.7001, 0.047], ["O", "4e", 0.353, 0.2151, 0.0497]], "relaxed_in": "r²SCAN", "starting_structure": "a calculated one from the Alexandria database"}, "values": {"filled_shells": {"Y 4d": {"electrons_per_atom": 1.3, "centre_eV": -1.87, "lower_mark_eV": -3.5, "upper_mark_eV": -0.8}, "Bi 6s": {"electrons_per_atom": 1.0, "centre_eV": -7.98, "lower_mark_eV": -8.7, "upper_mark_eV": -7.9}, "Bi 6p": {"electrons_per_atom": 1.1, "centre_eV": -3.36, "lower_mark_eV": -3.7, "upper_mark_eV": -2.8}, "O 2p": {"electrons_per_atom": 5.1, "centre_eV": -1.22, "lower_mark_eV": -3.3, "upper_mark_eV": -0.2}}, "shares_within_0.3_eV_of_the_valence_band_top_percent": {"O 2p": 95, "Sr 4d": 2, "Y 4d": 1, "the rest": 2}, "shares_within_0.3_eV_of_the_conduction_band_bottom_percent": {"O 2p": 44, "Bi 6s": 31, "Y 4d": 14, "Sr 4d": 2, "the rest": 9}, "shares_of_the_highest_filled_state_percent": {"O 2p": 97, "Sr 4d": 1, "the rest": 2}, "shares_of_the_lowest_empty_state_percent": {"O 2p": 40, "Bi 6s": 32, "Y 4d": 17, "Sr 4d": 2, "the rest": 8}}, "ground_state": {"method": "r²SCAN", "program": "our DFT code", "energy_above_hull_meV_per_atom": 0, "magnetic_order": "none"}, "notes_on_the_results": {"notes": ["The remaining notes are on the crystal's structure and ground state.", "Learned potentials relaxed some other structures of this formula and put them higher, and DFT didn't calculate them, so one may still be lower."]}, "run_times": {"this_property": ["Our DFT code, r²SCAN single point with density of states, 2 runs (20 atoms, 60 k-points, 630-point k-mesh for the density of states): 34 to 39 s each on 16 vCPUs (AMD EPYC).", "Of these, the runs added for the analysis of the shells (methods run: r²SCAN) used 9.1 vCPU-minutes.", "Of these, the runs added for the analysis of the band edges (methods run: r²SCAN) used 10 vCPU-minutes.", "A calculation may also rest on runs that weren't added for it."]}}